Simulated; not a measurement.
{"formula": "NaCuCrSe3", "space_group": "P2_1/m", "property": "Bader charges", "method": {"name": "r²SCAN, with Bader's analysis of the density", "program": "our DFT code", "known_error": "In our tests on over 100 crystals, our DFT code's and VASP's mean charges of an element differed by 0.01 e in the median, and by about 0.3 e at most, in perchlorates, where our DFT code's match a calculation with all the electrons."}, "notes": ["Sites are numbered by element in the order of the structure's list, and are given only where an element's atoms differ by 0.05 e or more.", "A Bader charge is not an oxidation state: in a salt it's usually smaller, and in an alloy it also counts how the atoms share the space.", "Our own script averages the atoms' charges, and gives any maximum of the density on a bond between two like atoms of a non-metal or metalloid to those atoms.", "Electrons between the atoms, as in an electride, count as an atom's unless the density has a maximum there.", "The remaining notes are on the crystal's structure and ground state.", "Without a U, r²SCAN can turn an insulating sulfide or selenide with moments into a metal, as r²SCAN did GaV₄S₈ in our tests, though most such metals had no gap in HSE06 either.", "r²SCAN can give a metal moments that are too large, or that the real one lacks, and can choose the wrong order."], "caution": "The crystal's structure or ground state is in some doubt; see the notes after the results.", "structure": {"cell": {"a": 7.958, "b": 3.694, "c": 8.995, "beta": 109.14}, "sites": [["Na", "2e", 0.2109, 0.25, 0.2441], ["Cu", "2e", 0.0805, 0.25, 0.5972], ["Cr", "2e", 0.6762, 0.25, 0.1541], ["Se", "2e", 0.1127, 0.25, 0.8675], ["Se", "2e", 0.5474, 0.25, 0.856], ["Se", "2e", 0.7566, 0.25, 0.459]], "relaxed_in": "r²SCAN", "starting_structure": "a calculated one from the Alexandria database"}, "values": {"mean_charges_e": {"Na": 0.87, "Cu": 0.39, "Cr": 1.25, "Se": -0.84}, "charges_of_unlike_sites_e": {"Se1": -0.9, "Se2": -0.89, "Se3": -0.73}, "mean_basin_volumes_Å3": {"Na": 10.0, "Cu": 12.6, "Cr": 10.6, "Se": 30.6}}, "ground_state": {"method": "r²SCAN", "program": "our DFT code", "energy_above_hull_meV_per_atom": 37, "magnetic_order": "ferromagnetic", "kind_of_order_is_decided_in_this_method": false}, "notes_on_the_results": {"notes": ["The remaining notes are on the crystal's structure and ground state.", "The magnetic order is undecided, since the lowest states are too close to rank with confidence."]}, "run_times": {"this_property": ["Our DFT code, r²SCAN single point with Bader charges (12 atoms, 360 k-points, spin-polarised): 1.7 min on 16 vCPUs (Intel Xeon)."]}}